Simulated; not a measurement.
{"formula": "Hf3Cu4Sn4", "space_group": "I-42m", "property": "optical response and colour of a metal", "method": {"name": "r²SCAN", "program": "dft", "known_error": "In our tests on 21 metals, its reflectance near 633 nm missed the measured one by 4 percentage points in the median, but by 19 to 28 in copper, TiN and AuAl₂, and in an earlier test by 38 in VN."}, "notes": ["The spectrum is that of independent particles, without local fields or spin–orbit coupling. The free electrons' damping isn't calculated, but taken as 0.1 eV. The transitions between bands are smeared by 0.1 eV, and their lifetimes, which would smooth peaks and dips, are left out.", "A reflectance is a flat surface's at normal incidence, and the colour is that of its mirror reflection in daylight. They and ε are means over polarisations. The film is free-standing and has that mean ε, and the sunlight is AM1.5G. The sphere is far smaller than the wavelength, and a value for a range is a mean over photon energy.", "r²SCAN puts the filled d bands of Cu too high, so any transitions from them begin too low, in a true metal by some tenths of an eV.", "The remaining notes are on the crystal's structure and ground state.", "r²SCAN puts grey tin, the reference for Sn, about 0.1 eV per atom too far below white tin, the metal (against the real difference in Mehl et al., arXiv:2010.07168). So a metal's formation energy can be about 0.1 eV too high for each Sn atom, as our fit to measured intermetallics also finds, with a wide scatter. That changes its energy above the hull only where elemental Sn is a competing phase."], "caution": "Some of these results are doubtful; see the notes after them.", "values": {"unscreened_plasma_energy_of_free_electrons_eV": null, "polarisation_of_plasmon_and_onset": "none, as they are those of the mean ε", "lowest_plasmon_eV": null, "interband_onset_eV": 0.61, "reflectance_percent": {"450 nm": 48, "550 nm": 48, "633 nm": 53, "650 nm": 54}, "permittivity_at_633_nm": {"ε1": 5.1, "ε2": 23}, "interband_ε2": {"0.5 eV": 0.18, "0.75 eV": 5.5, "1 eV": 17, "1.25 eV": 25, "1.5 eV": 29, "2 eV": 22, "3 eV": 15, "5 eV": 9.5}, "colour_CIELAB": {"L*": 75, "a*": 4, "b*": 1, "C*": 4}, "sunlight_absorbed_by_an_opaque_piece_percent": 48, "daylight_through_a_10_nm_film_percent": 24, "width_of_hyperbolic_range_eV": 0.0, "absorption_of_a_small_sphere_in_water_um2_per_um3": {"400 to 700 nm": 12, "700 to 1350 nm": 2.6}, "mean_interband_ε2_from_800_to_2500_nm": 16}, "structure": {"cell": {"a": 6.121, "c": 12.21}, "sites": [["Hf", "2a", 0, 0, 0], ["Hf", "4d", 0, 0.5, 0.25], ["Cu", "8i", 0.2455, 0.2455, 0.1256], ["Sn", "4c", 0, 0.5, 0], ["Sn", "4e", 0, 0, 0.2598]], "relaxed_in": "r²SCAN", "starting_structure": "a calculated one from the Open Quantum Materials Database"}, "ground_state": {"method": "r²SCAN", "program": "dft", "energy_above_hull_meV_per_atom": 4, "magnetic_order": "none"}, "notes_on_the_results": {"notes": ["In this method it is a semimetal, whose few free carriers depend on how the Fermi level is smeared. Their plasma energy comes out about 0.5 eV, which is too rough to count as a value, and the plasmon gets none either.", "Up to 8 eV, the mean ε₂ of the transitions between bands has a local peak of 30 at 1.6 eV. It first reaches 1 at 0.61 eV.", "The absorption of a small sphere of it in water has no strong, clear peak between 0.5 and 5 eV, but rises to 51 μm² per μm³ by 5 eV. The sphere's plasmon needs ε₁ near −3.5 and a small ε₂.", "From 4.32 eV to 5.18 eV, ε₁ is negative for one polarisation and positive for another, and that is the widest of several such stretches. But to count as hyperbolic it has to be larger in size than ε₂ in both, and no such range is 0.05 eV wide. Within that stretch it comes nearest at 4.54 eV, where ε is −1.2 + 11i across c and 1.2 + 11i along c.", "The remaining notes are on the crystal's structure and ground state.", "The ground state's bands, in r²SCAN, touch or overlap only slightly, and that functional can close a real gap."]}, "run_times": {"this_property": ["r²SCAN single point with independent-particle optics (11 atoms, 245 k-points, 186 bands, k·p interpolation between the k-points): 73 s on 4 vCPUs (AMD EPYC)."]}}